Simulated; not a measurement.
{"formula": "Ti4NbAl3", "space_group": "P4/mmm", "property": "electric field gradients and quadrupole couplings", "method": {"name": "r²SCAN", "program": "dft", "known_error": "In our tests on 74 crystals, 83 quadrupole couplings of various elements lay typically 10% from the measured ones, and within 25% four times in five, though small ones can be far off."}, "notes": ["The gradients are for atoms at rest. Vzz is the tensor's principal value of largest size. A coupling is the size of eQVzz/h, for the isotope's tabulated quadrupole moment Q (Stone, IAEA, INDC(NDS)-0833, 2021). A site's number counts its element's sites in the structure's order."], "caution": "Some of these results are doubtful; see the notes after them.", "values": {"sites": {"Ti": {"Vzz_1e21_V_per_m2": -2.15, "asymmetry": 0.63, "isotope": "49Ti", "quadrupole_coupling_size_MHz": 12.8, "highest_NQR_line_MHz": 2.63}, "Nb": {"Vzz_1e21_V_per_m2": 5.64, "asymmetry": 0.0, "isotope": "93Nb", "quadrupole_coupling_size_MHz": 43.7, "highest_NQR_line_MHz": 7.28}, "Al1": {"Vzz_1e21_V_per_m2": -0.99, "asymmetry": 0.0, "Vzz_axis": "along c", "isotope": "27Al", "quadrupole_coupling_size_MHz": 3.5, "highest_NQR_line_MHz": 1.05}, "Al2": {"Vzz_1e21_V_per_m2": 1.33, "asymmetry": 0.0, "Vzz_axis": "along c", "isotope": "27Al", "quadrupole_coupling_size_MHz": 4.73, "highest_NQR_line_MHz": 1.42}, "Al3": {"Vzz_1e21_V_per_m2": -1.01, "asymmetry": 0.0, "Vzz_axis": "along c", "isotope": "27Al", "quadrupole_coupling_size_MHz": 3.59, "highest_NQR_line_MHz": 1.08}}}, "structure": {"cell": {"a": 4.327, "c": 7}, "sites": [["Ti", "4i", 0, 0.5, 0.2473], ["Nb", "1a", 0, 0, 0], ["Al", "1b", 0, 0, 0.5], ["Al", "1c", 0.5, 0.5, 0], ["Al", "1d", 0.5, 0.5, 0.5]], "relaxed_in": "r²SCAN", "starting_structure": "a calculated one from the Alexandria database"}, "ground_state": {"method": "r²SCAN", "program": "dft", "energy_above_hull_meV_per_atom": 25, "magnetic_order": "none"}, "notes_on_the_results": {"notes": ["By Löwdin's projections, Al1's p orbital along the axis of Vzz holds 0.94 electrons, and the two across it 0.83 each on average; Al2's p orbital along the axis of Vzz holds 0.83 electrons, and the two across it 0.91 each on average; Al3's p orbital along the axis of Vzz holds 0.90 electrons, and the two across it 0.84 each on average. These counts move charge from anions to cations, so they compare only between sites with like neighbours, and to about 0.03 electron. In our tests an imbalance of under 0.2 electron followed the gradient poorly.", "At Ti and Nb, a coarser mesh of k-points may change the gradient by up to a quarter, or by 0.04 × 10²¹ V/m² where it is small."]}, "run_times": {"this_property": ["r²SCAN single point with electric field gradients (8 atoms, 3,072 k-points): 10 s on 16 vCPUs (AMD EPYC).", "r²SCAN single point with electric field gradients (8 atoms, 1,440 k-points): 19 s on 4 vCPUs (AMD EPYC).", "r²SCAN single point (8 atoms, 640 k-points): 15 s on 4 vCPUs (AMD EPYC).", "Together these used 4.9 vCPU-minutes."]}}